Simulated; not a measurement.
{"formula": "SrMnCoP2", "space_group": "I-4m2", "property": "orbital make-up of the electronic states", "method": {"name": "r²SCAN, with Löwdin's projections of the states", "program": "our DFT code", "known_error": "In our tests on 61 crystals, our DFT code and VASP agreed within 0.05 eV on a centre and 1 point on a share nine times in ten, but another choice of orbitals often changes a share by 10 to 60% of itself, and typically moves a centre by 0.1 eV, or by 0.3 for an early metal's d and 0.7 for a metal's p."}, "notes": ["Our DFT code projects the states on free atoms' orbitals, made orthogonal by Löwdin's method, and our own script averages over energy, so counts and shares are approximate.", "A shell's centre is the mean energy of the middle 80% of its filled states, over all its element's atoms, and its marks are the means around their 10% and 90% points. Its count includes its share of the bonds, so a formally empty shell has one too.", "Energies are from the Fermi level, and states are counted down to −12 eV, or −17 for P 3p. A shell may have gaps between its marks, so its centre is a mean and needn't be a level. Weight in a distant band can pull a mark far out, and the centre too.", "Densities of states are of both spins, and are converged to about 5%, except beside narrow peaks and in dips. Those at the Fermi level are averaged over about 0.1 eV, so beside a steep edge they take in its tail.", "The rest of the states lies in shells that aren't named, such as most elements' outer s, or in no orbital, as between the atoms. Most metals' empty p shells aren't projected on, so their neighbours' counts and shares take in part of that weight.", "The empty d shell of Sr is projected on for the shares, and not for the counts.", "The d shell of Sr is wide enough to take in part of the neighbours' states, so its weight at the Fermi level can be too high.", "The remaining notes are on the crystal's structure and ground state.", "r²SCAN puts the magnetic metals Cr, Fe and Co too low in energy beside many of their compounds, so one that has been made can seem unstable, most of all where that element is among its competing phases.", "r²SCAN can give a metal moments that are too large, or that the real one lacks, and can choose the wrong order."], "structure": {"cell": {"a": 3.832, "c": 12.074}, "sites": [["Sr", "2a", 0, 0, 0], ["Mn", "2c", 0, 0.5, 0.25], ["Co", "2d", 0, 0.5, 0.75], ["P", "4e", 0, 0, 0.3548]], "relaxed_in": "r²SCAN", "starting_structure": "a calculated one from the Open Quantum Materials Database"}, "values": {"filled_shells": {"Mn 3d": {"electrons_per_atom": 5.7, "centre_eV": -3.35, "lower_mark_eV": -5.3, "upper_mark_eV": -1.3}, "Co 3d": {"electrons_per_atom": 7.9, "centre_eV": -2.46, "lower_mark_eV": -4.6, "upper_mark_eV": -0.8}, "P 3p": {"electrons_per_atom": 4.2, "centre_eV": -4.08, "lower_mark_eV": -5.8, "upper_mark_eV": -1.5}}, "states_at_the_fermi_level_per_eV_per_atom": 0.33, "mean_states_per_eV_per_atom_in_ranges_from_the_fermi_level": {"−1.5 to 0 eV": 0.55, "−0.3 to 0 eV": 0.27, "0 to 0.3 eV": 0.41, "0 to 1.5 eV": 0.76}, "shares_at_the_fermi_level_percent": {"Co 3d": 33, "Mn 3d": 22, "P 3p": 19, "Sr 4d": 15, "the rest": 11}, "states_at_the_fermi_level_per_eV_per_atom_of_its_element": {"Sr 4d": 0.24, "Mn 3d": 0.36, "Co 3d": 0.55, "P 3p": 0.16}}, "ground_state": {"method": "r²SCAN", "program": "our DFT code", "energy_above_hull_meV_per_atom": 62, "magnetic_order": "ferrimagnetic"}, "notes_on_the_results": {"notes": ["Within 1.5 eV of the Fermi level the density of states, per eV and atom and averaged over about 0.1 eV, is highest (1.13) at +0.50 eV. It stays above half of that from +0.28 to +1.43 eV. Within 1.5 eV of the Fermi level it is lowest (0.25) at −0.25 eV."]}, "run_times": {"this_property": ["Our DFT code, r²SCAN single point with density of states, 2 runs (5 atoms, 10×10×10 k-mesh, 18×18×18 k-mesh for the density of states, spin-polarised): 48 to 53 s each on 16 vCPUs (AMD EPYC).", "Of these, the runs added for the analysis of the shells (methods run: r²SCAN) used 13 vCPU-minutes.", "Of these, the runs added for the analysis of the Fermi level (methods run: r²SCAN) used 14 vCPU-minutes.", "A calculation may also rest on runs that weren't added for it."]}}